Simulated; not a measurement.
{"formula": "Au4SnSb", "space_group": "C2/m", "property": "orbital make-up of the electronic states", "method": {"name": "r²SCAN, with Löwdin's projections of the states", "program": "our DFT code", "known_error": "In our tests on 61 crystals, our DFT code and VASP agreed within 0.05 eV on a centre and 1 point on a share nine times in ten, but another choice of orbitals often changes a share by 10 to 60% of itself, and typically moves a centre by 0.1 eV, or by 0.3 for an early metal's d and 0.7 for a metal's p."}, "notes": ["Our DFT code projects the states on free atoms' orbitals, made orthogonal by Löwdin's method, and our own script averages over energy, so counts and shares are approximate.", "A shell's centre is the mean energy of the middle 80% of its filled states, over all its element's atoms, and its marks are the means around their 10% and 90% points. Its count includes its share of the bonds, so a formally empty shell has one too.", "Energies are from the Fermi level, and states are counted down to −12 eV, or −17 for Sn 5s, Sn 5p, Sb 5s and Sb 5p. A shell may have gaps between its marks, so its centre is a mean and needn't be a level. Weight in a distant band can pull a mark far out, and the centre too.", "Densities of states are of both spins, and are converged to about 5%, except beside narrow peaks and in dips. Those at the Fermi level are averaged over about 0.1 eV, so beside a steep edge they take in its tail.", "The rest of the states lies in shells that aren't named, such as most elements' outer s, or in no orbital, as between the atoms. Most metals' empty p shells aren't projected on, so their neighbours' counts and shares take in part of that weight.", "These states are calculated without spin–orbit coupling, which would split Au 5d, Sb 5p and Sn 5p.", "The remaining notes are on the crystal's structure and ground state.", "Another structure of this formula, one from Alexandria in space group P1, lies 24 meV per atom below the crystal."], "structure": {"cell": {"a": 8.675, "b": 5.075, "c": 6.481, "beta": 117.12}, "sites": [["Au", "4i", 0.168, 0, 0.5047], ["Au", "4i", 0.3354, 0, 0.0057], ["Sn", "2a", 0, 0, 0], ["Sb", "2d", 0, 0.5, 0.5]], "relaxed_in": "r²SCAN", "starting_structure": "a calculated one from the Alexandria database"}, "values": {"filled_shells": {"Au 5d": {"electrons_per_atom": 9.7, "centre_eV": -4.64, "lower_mark_eV": -6.1, "upper_mark_eV": -3.1}, "Sn 5s": {"electrons_per_atom": 1.8, "centre_eV": -6.99, "lower_mark_eV": -9.2, "upper_mark_eV": -1.2}, "Sn 5p": {"electrons_per_atom": 2.6, "centre_eV": -3.85, "lower_mark_eV": -6.8, "upper_mark_eV": -0.6}, "Sb 5s": {"electrons_per_atom": 1.9, "centre_eV": -9.43, "lower_mark_eV": -11.3, "upper_mark_eV": -2.1}, "Sb 5p": {"electrons_per_atom": 3.3, "centre_eV": -4.17, "lower_mark_eV": -7.0, "upper_mark_eV": -0.6}}, "states_at_the_fermi_level_per_eV_per_atom": 0.37, "mean_states_per_eV_per_atom_in_ranges_from_the_fermi_level": {"−1.5 to 0 eV": 0.36, "−0.3 to 0 eV": 0.36, "0 to 0.3 eV": 0.42, "0 to 1.5 eV": 0.41}, "shares_at_the_fermi_level_percent": {"Sb 5p": 28, "Sn 5p": 20, "Au 5d": 17, "Sn 5s": 3, "Sb 5s": 2, "the rest": 30}, "states_at_the_fermi_level_per_eV_per_atom_of_its_element": {"Au 5d": 0.094, "Sn 5s": 0.063, "Sn 5p": 0.44, "Sb 5s": 0.051, "Sb 5p": 0.62}}, "ground_state": {"method": "r²SCAN", "program": "our DFT code", "energy_above_hull_meV_per_atom": 73, "magnetic_order": "none"}, "notes_on_the_results": {"notes": ["Within 1.5 eV of the Fermi level the density of states, per eV and atom and averaged over about 0.1 eV, is highest (0.46) at +1.45 eV. Within 1.5 eV of the Fermi level it is lowest (0.31) at the lower end of that range."]}, "run_times": {"this_property": ["Our DFT code, r²SCAN single point with density of states (6 atoms, 9×9×9 k-mesh, 17×17×17 k-mesh for the density of states): 45 s on 16 vCPUs (AMD EPYC)."]}}